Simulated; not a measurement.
{"molecule": "GaMe(OH)2", "what": "The cross section and rate for the ionisation of dihydroxo(methyl)gallium by electrons, with its polarisability, in the gas", "formula": "CH5GaO2", "ligands": {"Me": "methyl", "OH": "hydroxo"}, "about": "Each species is calculated as one molecule in vacuum, in its lowest form found. Molecules are chosen to fill series, and some have never been made.", "series": ["The ions of MMe(OH)2, in the gas", "The ions of Ga(OH)2X, in the gas", "The ions of GaMeX2, in the gas", "The ions of GaMe₃₋ₙ(OH)ₙ, in the gas", "The ions of GaMe(OH)ₙ, in the gas"], "method": {"structure": "The lowest form found of the neutral, a singlet, from starts that the learned potential OrbMol-v2 proposed. It was relaxed in ωB97X-D3(BJ), in PySCF.", "cross_section": "The binary-encounter-Bethe (BEB) model of Kim and Rudd (Phys. Rev. A 50, 3954), a formula with no fitted constant, on the binding and kinetic energies of Hartree–Fock orbitals from PySCF 2.15.1. Those are in def2-TZVP. The level with the largest share (95%) of the orbital that ωB97X-D3(BJ)'s ion lacks is moved to ωB97M-V's vertical ionisation energy, as is any that lies above that, and the others keep Hartree–Fock's energies, which are often too deep. The rates depend strongly on those levels, so they're rougher than the peak. It's the total over all the ions that a collision gives, but leaves out excitation followed by autoionisation. Orbitals of like energies are listed together. Atoms beyond Ne have that basis uncontracted, and SBKJC core potentials, after Huo and Kim (Chem. Phys. Lett. 319, 576). Ionisation from those cores is left out.", "on_G₀W₀'s_levels": "The same sum, on ωB97X-D3(BJ)'s orbitals in that basis, with their binding energies from PySCF's G₀W₀ (density-fitted, by analytic continuation), and with no level moved. Each estimates a band of the photoelectron spectrum, without spin–orbit coupling, though beyond about 20 eV a real band often breaks up into satellites. Levels that DFT puts deeper than 40 eV only keep DFT's energies, and are marked so. A level's make-up is Löwdin's, in the free atoms' orbitals.", "dipole_and_polarisability": "ωB97M-V without its VV10 term, in PySCF, with all electrons in x2c-TZVPPall and diffuse functions. The polarisability is the electronic part alone, from the dipole in small static fields."}, "checks_against_measurements": ["On 13 measured peak cross sections of main-group molecules (etchants, CO2 and halides of Si, Ga, Ge and Sn), BEB on Hartree–Fock's levels is off by a mean of 1.54 Å² (20.6%), and it misses the limits that were set beforehand (20% in values, 50% in their differences, and 85% of those with the right sign). Its mean signed error is -9.8%, and its largest is 3.71 Å². Its differences between related molecules are 38% off, and 10 of the 11 that are clearly not zero have the right sign. On those 13, BEB on G₀W₀'s levels is off by 22.7%, and misses the limits too. On 7 more (alcohols, oxides of nitrogen and C2H2), which are too few to judge, the two are off by 12.5% and 20.6%, or 16.1% and 19.5% with a rough value for SiMe4.", "The rates, and the cross sections away from the peak, aren't checked.", "On 240 measured photoelectron bands up to 20 eV, of 50 small closed-shell molecules with no metal (matched in order), G₀W₀ is off by a mean of 0.24 eV (1.6%) and at most 1.0 eV, which passes the limit of 3% that was set beforehand. On 58 measured first bands of closed shells, many with heavy atoms, G₀W₀ is off by a mean of 0.15 eV (1.3%) and at most 0.5 eV, which passes the limit of 3% that was set beforehand. Radicals' aren't checked.", "On 16 measured polarisabilities (of hydrides, halides, three metallocenes and OsO4), ωB97M-V is off by a mean of 0.31 Å³ (3.6%), which passes the limit of 6% that was set beforehand, as do its trends. It had no case like this one, so this counts as unchecked."], "vertical_ionisation_energy_eV": {"ωB97M-V": 11.04, "PBE0-D3(BJ)": 10.65, "r²SCAN-D4": 10.36, "B2GP-PLYP-D3(BJ)": 11.09, "CCSD(T)": 11.17}, "Hartree–Fock_orbitals_[binding_eV,kinetic_eV,electrons]": [[11.9, 43.6, 2, "moved to the ionisation energy"], [12.8, 61.9, 2], [13.4, 56.4, 2], [13.4, 64.8, 2], [14.7, 50.3, 2], [15.4, 26.2, 2], [15.4, 29.2, 2], [17.3, 55.5, 2], [18.2, 49.3, 2], [25.6, 38.4, 2], [31.7, 330.5, 6], [32.0, 351.4, 4], [35.3, 102.2, 2], [35.5, 90.5, 2], [123.1, 166.7, 6], [179.1, 88.5, 2], [305.4, 435.9, 2], [558.7, 794.5, 4]], "BEB_cross_section_Å²": {"12 eV": 0.082, "15 eV": 0.61, "20 eV": 2.41, "30 eV": 5.23, "50 eV": 7.93, "70 eV": 8.8, "100 eV": 8.94, "200 eV": 7.64, "500 eV": 4.87, "1000 eV": 3.09}, "its_peak": {"eV": 90, "Å²": 8.98}, "BEB_rate_coefficient_for_Maxwellian_electrons_m³_per_s": {"kT = 2 eV": {"value": 9.3e-17, "with_the_methods'_highest_and_lowest_ionisation_energies": [8.9e-17, 1.2e-16]}, "kT = 3 eV": {"value": 1e-15, "with_the_methods'_highest_and_lowest_ionisation_energies": [9.9e-16, 1.2e-15]}, "kT = 5 eV": {"value": 8.3e-15, "with_the_methods'_highest_and_lowest_ionisation_energies": [8.2e-15, 8.9e-15]}, "kT = 10 eV": {"value": 5.1e-14, "with_the_methods'_highest_and_lowest_ionisation_energies": [5.1e-14, 5.3e-14]}}, "on_G₀W₀'s_levels": {"G₀W₀_levels_[binding_eV,kinetic_eV,electrons,make-up]": [[11.2, 53.7, 2, "45% O 2p, 40% C 2p"], [11.3, 64.3, 2, "97% O 2p"], [12.0, 56.6, 2, "87% O 2p"], [12.0, 67.3, 2, "89% O 2p"], [13.5, 49.0, 2, "52% O 2p, 20% C 2p"], [14.6, 30.5, 2, "55% C 2p, 34% H 1s"], [14.7, 27.2, 2, "58% C 2p, 36% H 1s"], [16.1, 59.8, 2, "67% O 2p"], [17.0, 50.1, 2, "63% O 2p"], [22.7, 52.5, 2, "48% C 2s, 36% H 1s"], [26.3, 338.7, 8, "94% Ga 3d"], [26.6, 352.9, 2, "99% Ga 3d"], [30.4, 83.0, 4, "70% O 2s"], [105.2, 165.5, 6, "100% Ga 3p", "DFT's"], [156.0, 87.8, 2, "99% Ga 3s", "DFT's"], [279.6, 435.5, 2, "99% C 1s", "DFT's"], [522.3, 793.9, 4, "100% O 1s", "DFT's"]], "BEB_cross_section_Å²": {"12 eV": 0.103, "15 eV": 0.981, "20 eV": 3.08, "30 eV": 6.14, "50 eV": 9.07, "70 eV": 9.96, "100 eV": 10.1, "200 eV": 8.58, "500 eV": 5.46, "1000 eV": 3.46}, "its_peak": {"eV": 87, "Å²": 10.1}, "BEB_rate_coefficient_for_Maxwellian_electrons_m³_per_s": {"kT = 2 eV": 1.4e-16, "kT = 3 eV": 1.4e-15, "kT = 5 eV": 1.1e-14, "kT = 10 eV": 6.1e-14}, "agreement": "Its first level, at 11.20 eV, is 1% above ωB97M-V's vertical ionisation energy. Its peak is 13% above that on Hartree–Fock's levels, and its rate at kT = 3 eV is 38% above theirs."}, "in_ωB97M-V": {"dipole_moment_D": 2.36, "mean_polarisability_Å³": 7.25}, "atoms_in_ωB97X-D3(BJ)_Å": "Ga 0.000 0.000 0.000; C 0.953 -1.582 -0.614; H 1.980 -1.330 -0.886; H 0.972 -2.336 0.173; H 0.465 -2.004 -1.495; O -0.699 0.110 1.638; H -1.139 0.947 1.803; O -0.301 1.499 -0.939; H 0.047 1.500 -1.833", "run_times": ["ωB97X-D3(BJ) relaxations of a neutral species, with its vibrations, and its single points in four functionals and with spin–orbit coupling, and its ions at that structure, its Hartree–Fock orbitals and its dipole in small fields, in PySCF (9 atoms): 617 s on 4 vCPUs (AMD EPYC).", "ωB97X-D3(BJ) single points of a neutral and its cation, with the neutral's Hartree–Fock orbitals and G0W0 levels, in PySCF (9 atoms): 62 s on 4 vCPUs (AMD EPYC)."]}